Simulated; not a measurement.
{"series": "Capture at the levels of Ca_Al–v_Al in α-Al₂O₃", "what_changes": "the charge", "about": "These values are gathered from the members' own records, and the series may have further members that aren't given here. A pair of members is compared in the methods that have both. The methods disagree on it if two put it in opposite orders, each by more than any stated margin, and it's otherwise too close to tell if one is within that margin. Signs are counted likewise. A percentage is null where the mean size is within the margin. Agreement between methods doesn't show that they're right.", "quantities": [{"quantity": "the level above the valence band, in eV", "methods_and_checks": ["DFT, in supercells of 120 to 224 sites, with the screened hybrid HSE06, r²SCAN with 1/ε∞ of exact exchange (DD-r²SCAN), the middle-range hybrid HISS and plain r²SCAN. Each has its own band edges and its own curves, along the line between the two charges' minima. A small v is a vacancy. HSE06's levels passed their lab check, missing 55 measured ones, mostly in Si, Ge and GaN, by 0.13 eV on average (10% of the gap), while HISS's and r²SCAN's failed it. HSE06's differences within a host missed by 0.14 eV, nearly their own mean size, its only three in oxides were about 0.4 eV too shallow, and no gate oxide or silicon nitride was checked."], "members": [{"member": "(+1/0)", "note": "Its own record has further notes. The search for starts, in HSE06 or r²SCAN, met a state well under its own lowest Ca_Al–v_Al(0), at this charge or another, in which the host had rearranged further or another defect had formed. That state wasn't taken as a start.", "HSE06": 1.29, "DD-r²SCAN": 2.35, "HISS": 1.8, "r²SCAN": 0.57}, {"member": "(-1/-2)", "note": "-1 is never the stable charge among the forms that keep its name. Its own record has further notes. The search for starts, in HSE06 or r²SCAN, met a state well under its own lowest Ca_Al–v_Al(-1), at this charge or another, in which the host had rearranged further or another defect had formed. That state wasn't taken as a start.", "HSE06": 1.6, "DD-r²SCAN": 2.68, "HISS": 2.13, "r²SCAN": 0.98}, {"member": "(-2/-3)", "note": "Its own record has further notes.", "HSE06": 2.42, "DD-r²SCAN": 3.22, "HISS": 3.0, "r²SCAN": 1.33}], "agreement": {"margin": 0.03, "all methods": {"on_each_member's_sign": {"agree": 3, "disagree": 0}, "on_each_pair's_order": {"agree": 3, "disagree": 0}}, "DD-r²SCAN against HSE06": {"on_each_member's_sign": {"agree": 3, "disagree": 0}, "on_each_pair's_order": {"agree": 3, "disagree": 0}, "mean_difference": 0.98, "mean_absolute_difference_as_percent_of_the_mean_size": 55.4, "mean_absolute_difference_in_changes_between_members_as_percent_of_their_mean_size": 24.8}, "HISS against HSE06": {"on_each_member's_sign": {"agree": 3, "disagree": 0}, "on_each_pair's_order": {"agree": 3, "disagree": 0}, "mean_difference": 0.54, "mean_absolute_difference_as_percent_of_the_mean_size": 30.5, "mean_absolute_difference_in_changes_between_members_as_percent_of_their_mean_size": 6.2}, "r²SCAN against HSE06": {"on_each_member's_sign": {"agree": 3, "disagree": 0}, "on_each_pair's_order": {"agree": 3, "disagree": 0}, "mean_difference": -0.81, "mean_absolute_difference_as_percent_of_the_mean_size": 45.8, "mean_absolute_difference_in_changes_between_members_as_percent_of_their_mean_size": 41.6}}}, {"quantity": "the mean of the two charges' relaxation energies, in eV", "methods_and_checks": ["DFT, in supercells of 120 to 224 sites, with the screened hybrid HSE06, r²SCAN with 1/ε∞ of exact exchange (DD-r²SCAN), the middle-range hybrid HISS and plain r²SCAN. Each has its own band edges and its own curves, along the line between the two charges' minima. A small v is a vacancy. These missed their lab check: 20 in HSE06, mostly in GaN, were too large by 0.17 eV on average (53% of their mean), as an offset and not a factor, though changes within a host were good to 28%."], "members": [{"member": "(+1/0)", "note": "Its own record has further notes. r²SCAN's rests on an extended curve.", "HSE06": 1.19, "DD-r²SCAN": 1.49, "HISS": 1.48, "r²SCAN": 0.84}, {"member": "(-1/-2)", "note": "-1 is never the stable charge among the forms that keep its name. Its own record has further notes.", "HSE06": 1.3, "DD-r²SCAN": 1.65, "HISS": 1.64, "r²SCAN": 0.68}, {"member": "(-2/-3)", "note": "Its own record has further notes.", "HSE06": 3.69, "DD-r²SCAN": 4.36, "HISS": 4.48, "r²SCAN": 2.87}], "agreement": {"margin": 0.03, "all methods": {"on_each_member's_sign": {"agree": 3, "disagree": 0}}, "DD-r²SCAN against HSE06": {"on_each_member's_sign": {"agree": 3, "disagree": 0}, "on_each_pair's_order": {"agree": 3, "disagree": 0}, "mean_difference": 0.44, "mean_absolute_difference_as_percent_of_the_mean_size": 21.4, "mean_absolute_difference_in_changes_between_members_as_percent_of_their_mean_size": 14.8}, "HISS against HSE06": {"on_each_member's_sign": {"agree": 3, "disagree": 0}, "on_each_pair's_order": {"agree": 3, "disagree": 0}, "mean_difference": 0.473, "mean_absolute_difference_as_percent_of_the_mean_size": 23.0, "mean_absolute_difference_in_changes_between_members_as_percent_of_their_mean_size": 20.0}, "r²SCAN against HSE06": {"on_each_member's_sign": {"agree": 3, "disagree": 0}, "mean_difference": -0.597, "mean_absolute_difference_as_percent_of_the_mean_size": 29.0, "mean_absolute_difference_in_changes_between_members_as_percent_of_their_mean_size": 18.8}}}, {"quantity": "the classical barrier to capturing a hole, in eV, where the level is in the gap and the curves give one under 2.5", "methods_and_checks": ["DFT, in supercells of 120 to 224 sites, with the screened hybrid HSE06, r²SCAN with 1/ε∞ of exact exchange (DD-r²SCAN), the middle-range hybrid HISS and plain r²SCAN. Each has its own band edges and its own curves, along the line between the two charges' minima. A small v is a vacancy. These missed their lab check: half of 16 in HSE06 were 0.12 to 2.3 eV where the measured activation energy is under 0.09, so a high one doesn't show that the real capture is slow."], "members": [{"member": "(+1/0)", "note": "Its own record has further notes. HSE06's, DD-r²SCAN's, HISS's and r²SCAN's rest on an extended curve.", "HSE06": 0.0, "HISS": 0.02, "r²SCAN": 0.03}, {"member": "(-1/-2)", "note": "-1 is never the stable charge among the forms that keep its name. Its own record has further notes. HSE06's, DD-r²SCAN's, HISS's and r²SCAN's rest on an extended curve.", "HSE06": 0.04, "HISS": 0.07, "r²SCAN": 0.08}, {"member": "(-2/-3)", "note": "Its own record has further notes.", "HSE06": 0.0, "DD-r²SCAN": 0.0, "HISS": 0.08}]}]}